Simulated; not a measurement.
{"formula": "Mo4InGaC2", "space_group": "P-6m2", "property": "orbital make-up of the electronic states", "method": {"name": "r²SCAN, with Löwdin's projections of the states", "program": "our DFT code", "known_error": "In our tests on 61 crystals, our DFT code and VASP agreed within 0.05 eV on a centre and 1 point on a share nine times in ten, but another choice of orbitals often changes a share by 10 to 60% of itself, and typically moves a centre by 0.1 eV, or by 0.3 for an early metal's d and 0.7 for a metal's p."}, "notes": ["Our DFT code projects the states on free atoms' orbitals, made orthogonal by Löwdin's method, and our own script averages over energy, so counts and shares are approximate.", "A shell's centre is the mean energy of the middle 80% of its filled states, over all its element's atoms, and its marks are the means around their 10% and 90% points. Its count includes its share of the bonds, so a formally empty shell has one too.", "Energies are from the Fermi level, and states are counted down to −17 eV. A shell may have gaps between its marks, so its centre is a mean and needn't be a level. Weight in a distant band can pull a mark far out, and the centre too.", "Densities of states are of both spins, and are converged to about 5%, except beside narrow peaks and in dips. Those at the Fermi level are averaged over about 0.1 eV, so beside a steep edge they take in its tail.", "The rest of the states lies in shells that aren't named, such as most elements' outer s, or in no orbital, as between the atoms. Most metals' empty p shells aren't projected on, so their neighbours' counts and shares take in part of that weight.", "These states are calculated without spin–orbit coupling, which would split In 5p."], "values": {"filled_shells": {"Mo 4d": {"electrons_per_atom": 5.2, "centre_eV": -3.41, "lower_mark_eV": -7.8, "upper_mark_eV": -0.5}, "In 5s": {"electrons_per_atom": 1.0, "centre_eV": -6.39, "lower_mark_eV": -9.3, "upper_mark_eV": -3.0}, "In 5p": {"electrons_per_atom": 2.1, "centre_eV": -3.87, "lower_mark_eV": -8.1, "upper_mark_eV": -1.5}, "Ga 4s": {"electrons_per_atom": 1.1, "centre_eV": -6.84, "lower_mark_eV": -9.3, "upper_mark_eV": -3.7}, "Ga 4p": {"electrons_per_atom": 2.1, "centre_eV": -3.53, "lower_mark_eV": -7.9, "upper_mark_eV": -1.3}, "C 2p": {"electrons_per_atom": 3.1, "centre_eV": -5.69, "lower_mark_eV": -7.0, "upper_mark_eV": -3.9}}, "states_at_the_fermi_level_per_eV_per_atom": 0.58, "mean_states_per_eV_per_atom_in_ranges_from_the_fermi_level": {"−1.5 to 0 eV": 0.47, "−0.3 to 0 eV": 0.62, "0 to 0.3 eV": 0.54, "0 to 1.5 eV": 0.73}, "shares_at_the_fermi_level_percent": {"Mo 4d": 80, "C 2p": 5, "Ga 4p": 4, "In 5p": 4, "In 5s": 2, "Ga 4s": 2, "the rest": 3}, "states_at_the_fermi_level_per_eV_per_atom_of_its_element": {"Mo 4d": 0.92, "In 5s": 0.094, "In 5p": 0.17, "Ga 4s": 0.082, "Ga 4p": 0.2, "C 2p": 0.12}}, "structure": {"cell": {"a": 3.094, "c": 13.443}, "sites": [["Mo", "2g", 0, 0, 0.3463], ["Mo", "2h", "1/3", "2/3", 0.1771], ["In", "1a", 0, 0, 0], ["Ga", "1d", "1/3", "2/3", 0.5], ["C", "2i", "2/3", "1/3", 0.2603]], "relaxed_in": "r²SCAN", "starting_structure": "a calculated one from the Open Quantum Materials Database"}, "ground_state": {"method": "r²SCAN", "program": "our DFT code", "energy_above_hull_meV_per_atom": 78, "magnetic_order": "none"}, "notes_on_the_results": {"notes": ["Within 1.5 eV of the Fermi level the density of states, per eV and atom and averaged over about 0.1 eV, is highest (1.20) at +1.20 eV. It stays above half of that from +0.63 to +1.48 eV. Within 1.5 eV of the Fermi level it is lowest (0.33) at −1.30 eV."]}, "run_times": {"this_property": ["Our DFT code, r²SCAN single point with density of states (8 atoms, 507 k-points, 2,880-point k-mesh for the density of states): 39 s on 4 vCPUs (AMD EPYC)."]}}